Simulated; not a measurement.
{"material": "amorphous SiO₂/largely crystalline HfO₂ with an oxide layer of 75% P and 25% Li", "family": "dipole layers between amorphous silica and largely crystalline hafnia", "design": {"dopant": "Li", "codopant": "P", "share": 75}, "added_cations_1e14_per_cm2": {"Li": 1.81, "P": 5.44}, "method": "Learned potentials made this structure. NEP89 quenched the two films, and PET-MAD relaxed them, and then, with every mass set to 25 u, melted the middle of the stack at 5000 K, held it at 3200 K for 4.5 ps, cooled it to 1400 K in 9 ps and then to 100 K, and relaxed it. r²SCAN at 500 eV (PAW, Γ point, dipole correction) then relaxed it for up to 12 steps, towards 0.12 eV/Å. Atoms tagged 0 stayed where the potentials put them, and those tagged 2 moved as one body. The undoped stacks' and crystalline oxides' values were calculated beforehand in the DFT code, with the same PAW files. A threshold shift is the vacuum step of a blank, which is the same stack with a layer of HfO₂, less this stack's. In trials with P alone, no chain of bonds joined the silica to the hafnia in 3 of 16 cells. The shift of such a cell is that of two separate faces with the oxide between them, and not of a bonded gate stack.", "check_against_measurements": "This method missed its check: for six elements, differences between mean shifts were 0.32 V off, where 0.25 was allowed and predicting no change gives 0.44. That supports a large change's direction, and not its size. The other quantities are unchecked. No measured shift was compared for Li. No measured shift was compared for P.", "limits": "There is no silicon channel, gate metal or fixed charge, and the layer was put at the interface by hand. The potentials have no explicit long-range electrostatics. PET-MAD's energies favour large dipoles more than r²SCAN's do, so it probably exaggerates differences between layers. The slab's free faces can set its gap. The melt's height is fixed by an assumed volume for each oxide, which the added thickness mostly repeats.", "note": "This is one small glass. Its step scatters from glass to glass by 0.6 to 1.2 V, depending on the layer, so only the mean of many is a prediction. A state's shares are as the DFT code divides it among the atoms, and another division would give other shares.", "zero_of_the_shifts": "The blank only adds HfO₂ to HfO₂, which should shift nothing, yet its vacuum step lies 0.26 ± 0.05 V from that of the stack with no layer, for an unknown cause. So the zero of these shifts is unsure by about that much, and those from the blank were mostly more negative than the measured ones.", "threshold_shift_of_all_cells_V": {"mean": -0.681, "standard_error": 0.123, "cells": 127, "mean_from_the_stack_with_no_layer": -0.417}, "r2SCAN": {"vacuum_step_hafnia_less_silica_eV": -0.326, "slab_gap_eV": 3.899, "highest_filled_state_shares": {"O": 0.94, "Si": 0.0, "Hf": 0.06, "P": 0.0, "Li": 0.0}, "lowest_empty_state_shares": {"O": 0.37, "Si": 0.0, "Hf": 0.62, "P": 0.01, "Li": 0.0}, "threshold_shift_V": -1.569, "largest_force_left_eV_per_angstrom": 0.071, "dopants": {"Li": {"effective_coordination_number": 3.14, "oxygen_bond_angstrom": 2.009, "share_of_its_oxygens_on_Si": 0.14, "share_of_its_oxygens_on_Hf": 0.57}, "P": {"effective_coordination_number": 3.9, "oxygen_bond_angstrom": 1.535, "share_of_its_oxygens_on_Si": 0.17, "share_of_its_oxygens_on_Hf": 0.65}}, "Si_O_Si_bridges": 46, "oxygens_on_one_Si": 4, "O_O_bonds": 0}, "structure_from_the_learned_potentials": {"cell_angstrom": [10.5, 10.5, 30.0], "elements": "O O O O Si Si O Si Si Si Si O O Si O O O O Si O O O Si O O O Si Si O Si Si Si Si O O O O Si O O O Si O Si O O O O Si O O O O O O Si Si O Si O O O O O Si O O O O Si O O Hf O O O O O O O O O O O O O O Hf O Hf O Hf O O Hf O O O O O Hf Hf O Hf O O O O O Hf O Hf Hf Hf O Hf O Hf O Hf O O O O O O Hf Hf Hf O Hf O O O Hf Hf Hf O O O O Hf Hf O P O O O P P O O O O O O P P O O O O O O Li P O Li", "tags": "111001101011111101001001001001000101011101111011100000110100111010100101112111121122211222112212121121212222222112221212121211122212112121121112111111111111111111111111", "positions_angstrom": [[1.444, 3.238, 10.749], [10.215, 7.239, 13.084], [1.456, 1.7, 12.823], [1.158, 9.436, 7.497], [10.282, 9.322, 8.303], [6.638, 5.75, 12.689], [2.504, 0.52, 10.619], [3.871, 9.848, 6.811], [0.464, 2.424, 11.729], [7.702, 5.45, 6.763], [3.82, 0.218, 9.703], [4.05, 6.728, 10.935], [1.151, 5.642, 11.535], [8.978, 7.257, 14.163], [4.885, 8.29, 12.856], [9.794, 3.315, 12.422], [6.388, 6.367, 6.564], [2.575, 7.126, 13.051], [8.786, 3.986, 9.156], [4.925, 8.612, 6.641], [10.218, 4.674, 9.488], [4.45, 1.598, 9.133], [5.206, 7.167, 7.324], [10.213, 1.224, 10.929], [5.641, 7.363, 8.889], [8.546, 9.056, 5.723], [4.09, 6.937, 12.542], [4.771, 2.083, 7.619], [7.656, 3.997, 6.028], [1.19, 4.722, 10.147], [1.164, 9.407, 5.885], [3.706, 4.853, 8.219], [9.131, 0.048, 6.126], [4.898, 4.891, 9.344], [3.899, 6.18, 7.284], [8.012, 3.616, 10.476], [9.299, 10.493, 7.756], [8.197, 3.278, 12.029], [6.212, 10.374, 12.989], [5.081, 5.803, 13.192], [9.624, 7.906, 7.843], [10.13, 10.125, 11.244], [1.15, 5.742, 14.552], [7.7, 0.369, 12.745], [4.84, 9.994, 10.756], [0.422, 7.996, 5.477], [0.883, 9.776, 12.243], [6.597, 6.151, 11.102], [5.356, 6.281, 10.06], [3.931, 3.467, 7.388], [6.352, 2.299, 7.487], [4.395, 0.877, 6.576], [0.125, 0.099, 5.42], [2.744, 9.601, 5.626], [8.604, 8.739, 14.732], [2.135, 0.328, 12.198], [9.46, 7.758, 6.207], [8.663, 9.857, 11.901], [7.792, 2.586, 6.834], [8.871, 6.288, 5.987], [7.307, 4.301, 12.869], [7.586, 1.811, 12.109], [7.612, 6.752, 13.511], [8.246, 1.367, 5.844], [4.85, 9.806, 12.375], [8.867, 2.793, 8.045], [3.478, 10.452, 12.985], [2.251, 5.004, 8.918], [7.91, 5.144, 8.368], [1.129, 6.405, 12.991], [3.472, 9.816, 8.399], [10.369, 9.298, 9.9], [2.629, 2.399, 18.221], [3.915, 6.964, 16.759], [1.503, 9.415, 24.578], [5.436, 9.055, 16.723], [1.565, 7.519, 19.491], [3.148, 2.399, 20.633], [5.754, 6.848, 19.399], [6.746, 5.917, 24.58], [1.845, 0.448, 18.913], [3.375, 4.421, 18.743], [1.818, 7.665, 22.761], [9.561, 9.42, 24.528], [9.557, 5.924, 24.535], [5.504, 9.184, 20.676], [0.118, 5.625, 20.354], [5.598, 0.667, 24.149], [4.348, 4.174, 22.568], [8.19, 5.92, 23.058], [3.123, 9.576, 20.979], [7.038, 7.942, 20.568], [4.348, 0.667, 22.563], [7.074, 4.169, 22.765], [7.432, 5.655, 18.873], [7.073, 0.668, 22.764], [3.226, 5.867, 20.833], [4.304, 5.927, 24.526], [7.845, 6.051, 20.989], [1.748, 1.512, 16.599], [5.602, 4.169, 24.152], [4.632, 0.543, 20.406], [7.072, 7.669, 22.767], [4.376, 4.011, 20.494], [1.821, 0.667, 22.76], [9.6, 0.669, 22.574], [9.56, 2.418, 24.529], [6.747, 9.419, 24.58], [1.818, 4.171, 22.755], [2.936, 9.416, 23.044], [4.305, 9.42, 24.517], [1.671, 5.563, 19.015], [1.246, 10.118, 16.941], [0.355, 0.667, 24.155], [9.599, 4.171, 22.575], [5.598, 7.668, 24.153], [6.811, 2.518, 17.313], [0.356, 4.168, 24.156], [6.072, 4.235, 19.45], [0.353, 7.666, 24.159], [10.241, 10.028, 18.399], [1.502, 5.914, 24.579], [8.494, 9.154, 20.97], [1.503, 2.421, 24.572], [5.822, 3.615, 15.247], [4.286, 1.177, 18.424], [7.123, 2.475, 19.507], [2.938, 5.919, 23.047], [8.188, 9.419, 23.057], [4.305, 2.42, 24.517], [10.008, 3.603, 20.402], [6.747, 2.418, 24.576], [7.824, 10.394, 16.466], [6.599, 0.55, 19.13], [8.19, 2.418, 23.055], [10.132, 7.766, 20.417], [2.937, 2.42, 23.042], [5.626, 2.276, 20.837], [8.652, 4.012, 18.987], [9.6, 7.666, 22.574], [0.514, 9.619, 20.702], [3.817, 7.861, 20.307], [5.945, 0.457, 17.226], [4.347, 7.667, 22.565], [8.78, 10.163, 15.339], [0.848, 7.933, 15.998], [10.427, 1.519, 20.08], [8.358, 2.538, 21.007], [4.485, 2.736, 15.387], [0.453, 0.188, 19.629], [8.588, 7.39, 19.051], [8.419, 0.627, 14.179], [8.353, 3.503, 15.526], [3.811, 3.297, 16.659], [9.474, 6.384, 15.471], [3.836, 8.738, 18.539], [0.526, 6.478, 15.844], [7.097, 3.668, 16.253], [0.86, 5.647, 17.072], [3.61, 2.867, 14.2], [1.039, 3.566, 19.024], [10.234, 10.417, 15.621], [3.01, 9.349, 16.346], [6.863, 5.033, 16.974], [4.48, 5.2, 17.179], [4.05, 8.43, 17.037], [4.999, 1.307, 15.647], [1.893, 2.295, 14.772]]}, "structure_after_r2SCAN": {"cell_angstrom": [10.5, 10.5, 30.0], "elements": "O O O O Si Si O Si Si Si Si O O Si O O O O Si O O O Si O O O Si Si O Si Si Si Si O O O O Si O O O Si O Si O O O O Si O O O O O O Si Si O Si O O O O O Si O O O O Si O O Hf O O O O O O O O O O O O O O Hf O Hf O Hf O O Hf O O O O O Hf Hf O Hf O O O O O Hf O Hf Hf Hf O Hf O Hf O Hf O O O O O O Hf Hf Hf O Hf O O O Hf Hf Hf O O O O Hf Hf O P O O O P P O O O O O O P P O O O O O O Li P O Li", "tags": "111001101011111101001001001001000101011101111011100000110100111010100101112111121122211222112212121121212222222112221212121211122212112121121112111111111111111111111111", "positions_angstrom": [[1.454, 3.146, 10.666], [10.312, 7.044, 13.032], [1.512, 1.639, 12.785], [1.158, 9.436, 7.497], [10.282, 9.322, 8.303], [6.682, 5.664, 12.658], [2.519, 0.468, 10.601], [3.871, 9.848, 6.811], [0.508, 2.358, 11.703], [7.702, 5.45, 6.763], [3.846, 0.204, 9.703], [4.084, 6.684, 10.934], [1.271, 5.542, 11.486], [9.098, 7.021, 14.126], [4.971, 8.221, 12.815], [9.863, 3.297, 12.366], [6.388, 6.367, 6.564], [2.636, 7.058, 13.049], [8.786, 3.986, 9.156], [4.925, 8.612, 6.641], [10.222, 4.657, 9.484], [4.45, 1.598, 9.133], [5.206, 7.167, 7.324], [10.236, 1.157, 10.935], [5.641, 7.363, 8.889], [8.546, 9.056, 5.723], [4.151, 6.877, 12.544], [4.771, 2.083, 7.619], [7.656, 3.997, 6.028], [1.206, 4.648, 10.116], [1.164, 9.407, 5.885], [3.706, 4.853, 8.219], [9.131, 0.048, 6.126], [4.919, 4.881, 9.317], [3.899, 6.18, 7.284], [8.042, 3.539, 10.466], [9.299, 10.493, 7.756], [8.259, 3.202, 12.024], [6.26, 10.318, 12.947], [5.132, 5.727, 13.171], [9.624, 7.906, 7.843], [10.152, 10.058, 11.24], [1.275, 5.45, 14.408], [7.769, 0.261, 12.754], [4.874, 9.972, 10.735], [0.422, 7.996, 5.477], [0.901, 9.706, 12.235], [6.633, 6.095, 11.074], [5.383, 6.26, 10.052], [3.931, 3.467, 7.388], [6.352, 2.299, 7.487], [4.395, 0.877, 6.576], [0.125, 0.099, 5.42], [2.744, 9.601, 5.626], [8.791, 8.505, 14.663], [2.161, 0.245, 12.173], [9.46, 7.758, 6.207], [8.678, 9.758, 11.844], [7.792, 2.586, 6.834], [8.871, 6.288, 5.987], [7.331, 4.212, 12.827], [7.707, 1.724, 12.165], [7.699, 6.61, 13.481], [8.246, 1.367, 5.844], [4.895, 9.744, 12.354], [8.867, 2.793, 8.045], [3.483, 10.306, 12.955], [2.251, 5.004, 8.918], [7.91, 5.144, 8.368], [1.237, 6.26, 12.94], [3.472, 9.816, 8.399], [10.408, 9.258, 9.886], [2.96, 1.902, 17.998], [4.293, 6.489, 16.408], [1.894, 8.877, 24.335], [5.776, 8.607, 16.411], [1.951, 7.005, 19.247], [3.51, 1.88, 20.396], [6.108, 6.324, 19.174], [7.136, 5.378, 24.337], [2.183, -0.072, 18.657], [3.736, 3.911, 18.508], [2.208, 7.126, 22.518], [9.952, 8.881, 24.285], [9.948, 5.386, 24.292], [5.882, 8.665, 20.432], [0.476, 5.117, 20.136], [5.989, 0.129, 23.906], [4.739, 3.636, 22.325], [8.581, 5.382, 22.816], [3.502, 9.049, 20.72], [7.4, 7.41, 20.339], [4.738, 0.129, 22.32], [7.464, 3.631, 22.522], [7.798, 5.138, 18.636], [7.463, 0.13, 22.521], [3.579, 5.341, 20.589], [4.694, 5.389, 24.283], [8.228, 5.51, 20.742], [2.095, 1.045, 16.366], [5.992, 3.63, 23.909], [5.011, 0.023, 20.187], [7.462, 7.13, 22.524], [4.741, 3.489, 20.258], [2.212, 0.129, 22.518], [9.991, 0.13, 22.331], [9.95, 1.88, 24.286], [7.137, 8.88, 24.338], [2.209, 3.632, 22.512], [3.326, 8.878, 22.802], [4.695, 8.881, 24.275], [2.035, 5.058, 18.83], [1.572, 9.649, 16.69], [0.746, 0.128, 23.912], [9.99, 3.632, 22.332], [5.988, 7.13, 23.91], [7.108, 2.051, 17.082], [0.747, 3.629, 23.913], [6.447, 3.727, 19.241], [0.744, 7.127, 23.916], [10.598, 9.448, 18.162], [1.893, 5.375, 24.336], [8.87, 8.609, 20.716], [1.893, 1.882, 24.329], [6.133, 3.13, 15.02], [4.607, 0.68, 18.192], [7.478, 1.962, 19.285], [3.329, 5.38, 22.804], [8.579, 8.88, 22.814], [4.696, 1.881, 24.274], [10.358, 3.088, 20.149], [7.137, 1.88, 24.333], [8.2, 10.082, 16.472], [6.9, 0.051, 18.917], [8.581, 1.88, 22.812], [10.488, 7.25, 20.178], [3.328, 1.882, 22.8], [5.986, 1.771, 20.612], [9.011, 3.49, 18.733], [9.991, 7.127, 22.332], [0.888, 9.098, 20.467], [4.191, 7.339, 20.046], [6.217, -0.006, 17.021], [4.738, 7.128, 22.322], [9.052, 9.909, 15.26], [1.04, 7.585, 15.88], [10.739, 0.98, 19.777], [8.73, 2.014, 20.761], [4.794, 2.263, 15.148], [0.797, -0.355, 19.379], [8.948, 6.859, 18.805], [8.549, 0.393, 14.169], [8.656, 3.056, 15.29], [4.098, 2.821, 16.406], [9.622, 6.095, 15.392], [4.234, 8.195, 18.26], [0.686, 6.136, 15.737], [7.401, 3.193, 16.026], [1.056, 5.266, 16.916], [3.946, 2.426, 13.945], [1.386, 3.062, 18.786], [10.528, 10.132, 15.411], [3.332, 8.856, 16.099], [7.157, 4.55, 16.745], [4.825, 4.729, 16.92], [4.408, 7.942, 16.745], [5.291, 0.834, 15.417], [2.193, 2.043, 14.678]]}, "run_times": ["melt and quench of 2 cells with the learned potential PET-MAD, 64 runs (168 atoms): 2,181 to 4,657 s each on 4 vCPUs (AMD EPYC, Intel Xeon).", "r²SCAN relaxation, 128 runs (168 atoms): 106 to 568 s each on 16 vCPUs (AMD EPYC, Intel Xeon).", "HSE06 single point, 4 runs (168 atoms): 390 to 736 s each on 16 vCPUs (AMD EPYC, Intel Xeon)."]}